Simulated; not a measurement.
{"property": "core-level binding energies and their shifts (XPS)", "surface": "bare α-Al₂O₃(0001)", "species": "HI (hydrogen iodide), after a reaction on the surface. It is split into I (bonded to the surface's Al) and H (bonded to the surface's O). Within the adsorbate 1 I–H bond opened.", "structure_from": "r²SCAN+rVV10 in our DFT code relaxed it, after a search with a learned potential. That search was for the whole adsorbate and met this product on the way, so other products may lie lower, and the barrier to it wasn't calculated. In that functional it lies at -2.15 eV from the clean slab and the free adsorbate.", "series": ["Core levels of the products of the adsorption of the hydrogen halides on bare α-Al₂O₃(0001), changing the halogen", "Core levels of the products of the adsorption of HI on bare oxides, changing the oxide", "Core levels of the products of the adsorption of HI on α-Al₂O₃(0001), changing how the surface is ended"], "slab": "The slab was cut from the bulk crystal, with 4 Al–O₃–Al layers, of which the lowest is held. Its back is bare and relaxed. Here its cell has 56 Al, 84 O, I and H in all, on 1.37 nm², which makes 0.73 of the added species per nm².", "definition": "A binding energy is the energy that takes one electron out of that atom's core shell, with the other electrons relaxed and the nuclei held, as in the main line of an X-ray photoelectron spectrum (XPS). It counts from the clean face's vacuum level, with the substrate's own lines held where they are on the clean face, as spectra are aligned in practice. A measured spectrum counts from the sample's Fermi level, and so lies several eV lower, so it's the distances between the lines here, the substrate's included, that compare with one. A shift is this line less the other, so that a positive one is a higher binding energy. Its initial-state part is the change in the depth of the shell's Kohn–Sham level without a hole, and its final-state part is the rest, which is negative where the hole is better screened. Satellites, multiplets and vibrations are left out.", "method": "Plane-wave PAW DFT in VASP 6.6.1, in r²SCAN, HSE06 and PBEsol, all on that one structure, with a cutoff of 450 eV, real-space projectors, Gaussian smearing of 0.05 eV, the Γ point, and the Coulomb kernel cut off across the vacuum. The PAW files are Al_GW, O, I and H. Each energy is the difference of two self-consistent total energies, with and without the hole (ΔSCF). The hole is spherical and has no spin, and the rest of the core is frozen. The runs have no spin. The electron leaves the slab. Our own classical correction turns the thin slab, with a hole in every cell, into a thick solid with one hole. It treats the hole as a charge in a layered dielectric (after Komsa and Pasquarello, Phys. Rev. Lett. 110, 095505, 2013), whose permittivity is the slab's own answer to a field in r²SCAN. With a hole the bands' fillings are held, with few or no empty bands, so VASP's warnings of too few bands and of their order are expected. The energy is minimised until a step gains under 3 meV, or for at most 16 steps (twice, if those still gain over 30), in PBEsol from the ground state's orbitals, and then in each other functional from the last one's. That aims at the state which grows out of the ground state, though where the hole pulls an empty level down, electrons can drift into it. Charges are Bader's, from critic2, and count the hole's own. They're only a rough guide to a shift, since a hole makes its atom's basin swell, and the border between two atoms of one element moves easily. So a species' gain of Bader electrons overstates what the hole draws from the slab, most of all where its atom is bonded to the surface. A bond here is a distance within about 0.4 Å of the sum of two covalent radii.", "scale": "The calculation gives only differences, so each functional is made to match one measured line of each element, which no shift depends on: I 3d5/2 at 627.56 eV in HI gas (as given by Beach, 1985); Al 2p3/2 at 72.7 eV from the Fermi level in aluminium (as given by Preobrajenski et al., 2021), with HSE06 made to match r²SCAN on AlCl3 gas instead; O 1s at 539.9 eV in H2O gas (as given by Ozaki et al., 2016). ", "known_errors": "Our lab check was on OH, water and small molecules on oxides, half of them on TiO₂. r²SCAN missed 14 measured shifts between two lines of one element in one sample by 0.30 eV on average, or 11% of their mean size (HSE06 by 0.31 eV and PBEsol by 0.29 eV), and by 1.1 at most, and had the right sign in 14 of the 14 of 0.2 eV or more. It missed 4 distances between lines of unlike elements by 0.34 eV on average, or 0.16% (HSE06 by 0.26 eV and PBEsol by 0.53 eV), and by 0.5 at most. That met our own marks. It had no case like this one, with such a species on this sort of substrate, so these values' errors may be larger. The scale of Al is set in a metallic crystal, and carries over to other materials less well. On such scales r²SCAN's binding energies of gases were off from measurements by -0.1 to +0.1 eV for Sn, -1.2 to -0.3 eV for Ti, -1.1 to -0.3 eV for Cr, +0.3 to +0.4 eV for Fe and +0.2 to +0.9 eV for Co (at most 0.3%), and no other element was tested. A distance between such a line and another element's has that error too, and shifts between like compounds should be surer. On the molecules by which we chose the PAW files, r²SCAN's shifts differed on average from those of all-electron PySCF, whose whole core relaxes, by 0.05 eV for I (1%; 3 molecules; 0.32 eV in the final-state part alone), 0.15 eV for Al (6%; 6 molecules; 0.09 eV in the final-state part alone) and 0.03 eV for O (2%; 8 molecules; 0.05 eV in the final-state part alone). In tests on a few insulators and semiconductors, a line moved by 0.03 eV on average and 0.16 at most with the holes twice as far apart, at the same coverage (21 holes, in PBEsol); by 0.03 eV on average and 0.10 at most with a thicker slab (9 holes, in PBEsol); by 0.01 eV on average and 0.08 at most with a finer k-mesh (15 holes, in PBEsol); by 0.03 eV on average and 0.13 at most with a cutoff of 600 eV and exact projectors (9 holes, in r²SCAN). Between our thin slabs of one compound, the distance of the substrate's own lines from each other varies by up to about 0.4 eV (0.7 in SrTiO₃). No shift of a surface species from a free molecule was checked against measurements, and such a one also has the error of the face's vacuum level. The lines are for this coverage, and include the field of the species in the other cells. In three PBEsol tests outside metals, a quarter of the coverage moved a line by 0.14 to 0.37 eV, or 14 to 27% of the species' change to the vacuum level. A line also depends on its structure: bonds 0.02 Å shorter moved one molecule's Hf 4f by 0.22 eV.", "substrate": {"about": "Its own lines are of a hole on one atom near the clean slab's middle, which is only 3 Å under its outermost atoms, moved by their initial-state shifts to the mean of that element's atoms there.", "binding_energy_eV": {"Al 2p3/2": {"r²SCAN": 78.69, "HSE06": 78.57, "PBEsol": 78.47}, "O 1s": {"r²SCAN": 535.34, "HSE06": 535.24, "PBEsol": 535.46}}, "electronic_permittivity_in_the_slab's_middle_in_r²SCAN": 3.2, "change_of_the_vacuum_level_from_the_clean_face's_in_r²SCAN_eV": 0.68}, "lines": [{"line": "I 3d5/2", "atom": "I1", "which_is": "I, bonded to Al of the surface", "atoms_like_it_with_itself": 1, "bond_lengths_ang": {"surface Al": [2.52]}, "height_over_the_clean_face's_outermost_heavy_atom_ang": 3.0, "binding_energy_eV": {"r²SCAN": 624.34, "HSE06": 624.34, "PBEsol": 624.4}, "shifts": [{"from": "free HI's I bonded to H", "eV": {"r²SCAN": -3.23, "HSE06": -3.22, "PBEsol": -3.16}, "initial-state_part_in_r²SCAN_eV": -1.74, "final-state_part_in_r²SCAN_eV": -1.49}], "in_r²SCAN": {"bader_charge_without_and_with_the_hole_e": [-0.78, 0.07], "species'_gain_of_bader_electrons_with_the_hole": 0.15, "correction_for_the_hole's_images_already_included_eV": 2.58}}, {"line": "Al 2p3/2", "atom": "Al2", "which_is": "surface Al bonded to 3 O, and to I of the species", "atoms_like_it_with_itself": 1, "bond_lengths_ang": {"O": [1.72, 1.72, 1.87], "species I": [2.52]}, "height_over_the_clean_face's_outermost_heavy_atom_ang": 0.5, "binding_energy_eV": {"r²SCAN": 78.61, "HSE06": 78.55, "PBEsol": 78.49}, "shifts": [{"from": "the substrate's own line", "eV": {"r²SCAN": -0.08, "HSE06": -0.02, "PBEsol": 0.01}, "initial-state_part_in_r²SCAN_eV": -0.16, "final-state_part_in_r²SCAN_eV": 0.08}], "in_r²SCAN": {"bader_charge_without_and_with_the_hole_e": [2.43, 2.59], "correction_for_the_hole's_images_already_included_eV": 2.35}}, {"line": "O 1s", "atom": "O3", "which_is": "surface O bonded to H and 3 Al", "atoms_like_it_with_itself": 1, "bond_lengths_ang": {"H": [0.97], "Al": [1.87, 1.9, 2.09]}, "height_over_the_clean_face's_outermost_heavy_atom_ang": -0.1, "binding_energy_eV": {"r²SCAN": 537.9, "HSE06": 537.82, "PBEsol": 537.88}, "shifts": [{"from": "the substrate's own line", "eV": {"r²SCAN": 2.56, "HSE06": 2.59, "PBEsol": 2.41}, "initial-state_part_in_r²SCAN_eV": 1.9, "final-state_part_in_r²SCAN_eV": 0.66}], "in_r²SCAN": {"bader_charge_without_and_with_the_hole_e": [-1.53, -0.97], "correction_for_the_hole's_images_already_included_eV": 2.26}}], "agreement_of_the_functionals": {"shifts_whose_sign_they_agree_on": 2, "shifts_whose_sign_they_disagree_on": 0, "other_shifts_within_0.1_eV_of_zero_in_one_or_more": 1, "their_mean_span": "0.11 eV, or 6% of the shifts' mean size"}, "clean_face's_top_atoms'_binding_energies_in_r²SCAN_eV": ["Al bonded to 3 O, 0.0 Å deep: 79.04", "O bonded to 3 Al, 0.1 Å deep: 535.48", "Al bonded to 6 O, 1.0 Å deep: 78.19", "Al bonded to 6 O, 1.3 Å deep: 78.65"], "structure": {"about": "In Å, with z along the outward normal. The atoms with lines are numbered, and the rest of the species and the slab's nearest atoms follow.", "cell_ang": [[12.576, 0.0, 0.0], [-6.288, 10.891, 0.0], [0.0, 0.0, 20.0]], "atoms": ["I1 0.00 0.00 0.00", "Al2 -0.23 0.15 -2.50", "O3 1.43 -0.47 -3.10", "H 1.85 -0.90 -2.33", "O -0.35 1.71 -3.22", "O -1.34 -0.94 -3.23", "Al 2.61 0.64 -4.08", "Al 1.70 -2.04 -4.44", "O 0.57 -2.91 -3.21", "O 3.09 -2.50 -3.21", "O 2.89 -0.86 -5.31", "O 1.23 1.06 -5.31", "O 2.22 2.13 -3.17", "O 4.10 0.18 -3.19", "O 0.15 -1.55 -5.35", "O -2.99 1.05 -3.18", "Al -1.86 2.15 -4.06", "Al -0.97 -2.47 -4.05", "Al -2.74 -0.43 -4.33", "Al 4.45 -1.48 -3.24", "O -1.62 0.72 -5.37", "Al 0.80 2.66 -4.31", "Al -0.09 0.09 -6.19"]}, "run_times": ["the ground state of a slab in VASP, in PBEsol and then r²SCAN and then HSE06, with its answer to a field (142 atoms): 1,770 s on 16 vCPUs (AMD EPYC).", "a core hole of a slab in VASP, in PBEsol and then r²SCAN and then HSE06, 3 runs (142 atoms): 791 to 1,075 s each on 16 vCPUs (AMD EPYC, Intel Xeon)."]}